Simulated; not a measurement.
{"formula": "Ni2RhSe6", "space_group": "C2/m", "property": "magnetic ground state among collinear orders", "method": {"name": "r²SCAN+rVV10", "program": "dft", "known_error": "On metals of V to Ni other than oxides and halides in our tests, it told rightly whether a magnet has a net moment or is an antiferromagnet in 82 of 96, made strong magnets' net moments 14% too large on average, and gave moments to 13 of 22 that have no magnetic order. Its competing phases and elements may have used any of our builds. Put on one zero, their energies agreed within 0.13 meV per atom in nine of ten, but about one magnetic run in fifty ended in another state."}, "values": {"magnetic_order": "none", "kind_of_order_is_decided_in_this_method": true, "net_moment_μB_per_formula_unit": 0.0}, "structure": {"cell": {"a": 11.784, "b": 3.591, "c": 7.928, "beta": 96.35}, "sites": [["Ni", "4i", 0.3302, 0, 0.6658], ["Rh", "2a", 0, 0, 0], ["Se", "4i", 0.1424, 0, 0.5222], ["Se", "4i", 0.1971, 0, 0.1426], ["Se", "4i", 0.4758, 0, 0.206]], "relaxed_in": "r²SCAN+rVV10", "starting_structure": "a calculated one from the Alexandria database"}, "ground_state": {"method": "r²SCAN+rVV10", "program": "dft", "energy_above_hull_meV_per_atom": 16}, "notes_on_the_results": {"notes": ["No lower state came from starting with parallel or opposed spins."]}}